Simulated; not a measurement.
{"formula": "BaPdZn2", "space_group": "R-3m", "property": "orbital make-up of the electronic states", "method": {"name": "r²SCAN, with Löwdin's projections of the states", "program": "our DFT code", "known_error": "In our tests on 61 crystals, our DFT code and VASP agreed within 0.05 eV on a centre and 1 point on a share nine times in ten, but another choice of orbitals often changes a share by 10 to 60% of itself, and typically moves a centre by 0.1 eV, or by 0.3 for an early metal's d and 0.7 for a metal's p."}, "notes": ["Our DFT code projects the states on free atoms' orbitals, made orthogonal by Löwdin's method, and our own script averages over energy, so counts and shares are approximate.", "A shell's centre is the mean energy of the middle 80% of its filled states, over all its element's atoms, and its marks are the means around their 10% and 90% points. Its count includes its share of the bonds, so a formally empty shell has one too.", "In our tests against measurement (in arXiv:1505.05245 and arXiv:2007.11150), r²SCAN put the d states of Zn and Cd 1.6 to 3.2 eV too high.", "Energies are from the Fermi level, and states are counted down to −12 eV, or −17 for Ba 5p and Zn 3d. A shell may have gaps between its marks, so its centre is a mean and needn't be a level. Weight in a distant band can pull a mark far out, and the centre too.", "Densities of states are of both spins, and are converged to about 5%, except beside narrow peaks and in dips. Those at the Fermi level are averaged over about 0.1 eV, so beside a steep edge they take in its tail.", "The empty d shell of Ba is projected on for the shares, and not for the counts.", "The d shell of Ba is wide enough to take in part of the neighbours' states, so its weight at the Fermi level can be too high.", "These states are calculated without spin–orbit coupling, which would split Ba 5p."], "caution": "Some of these results are doubtful; see the notes after them.", "values": {"filled_shells": {"Ba 5p": {"electrons_per_atom": 6.0, "centre_eV": -14.33, "lower_mark_eV": -14.5, "upper_mark_eV": -14.2}, "Pd 4d": {"electrons_per_atom": 9.6, "centre_eV": -3.09, "lower_mark_eV": -4.6, "upper_mark_eV": -2.3}, "Zn 3d": {"electrons_per_atom": 10.0, "centre_eV": -7.5, "lower_mark_eV": -7.8, "upper_mark_eV": -7.1}}, "states_at_the_fermi_level_per_eV_per_atom": 0.53, "mean_states_per_eV_per_atom_in_ranges_from_the_fermi_level": {"−1.5 to 0 eV": 0.39, "−0.3 to 0 eV": 0.41, "0 to 0.3 eV": 0.76, "0 to 1.5 eV": 0.69}, "shares_at_the_fermi_level_percent": {"Ba 5d": 46, "Pd 4d": 6, "Zn 3d": 1, "the rest": 47}, "states_at_the_fermi_level_per_eV_per_atom_of_its_element": {"Ba 5d": 0.97, "Pd 4d": 0.13, "Zn 3d": 0.008}}, "structure": {"cell": {"a": 4.415, "c": 17.154}, "sites": [["Ba", "3a", 0, 0, 0], ["Pd", "3b", 0, 0, 0.5], ["Zn", "6c", 0, 0, 0.1929]], "relaxed_in": "r²SCAN", "starting_structure": "a calculated one from the Alexandria database"}, "ground_state": {"method": "r²SCAN", "program": "our DFT code", "energy_above_hull_meV_per_atom": 10, "magnetic_order": "none"}, "notes_on_the_results": {"notes": ["Within 1.5 eV of the Fermi level the density of states, per eV and atom and averaged over about 0.1 eV, is highest (0.94) at +0.75 eV. It stays above half of that from −0.08 to +0.97 eV. Within 1.5 eV of the Fermi level it is lowest (0.32) at −0.60 eV.", "The rest of the states lies in shells that aren't named, such as most elements' outer s, or in no orbital, as between the atoms. At the Fermi level it is so large that the named shells are a poor description. Most metals' empty p shells aren't projected on, so their neighbours' counts and shares take in part of that weight.", "The remaining notes are on the crystal's structure and ground state.", "The crystal lies 10 meV per atom above another structure of this formula, one from OQMD in space group Cmcm."]}, "run_times": {"this_property": ["Our DFT code, r²SCAN single point with density of states, 2 runs (4 atoms, 10×10×10 k-mesh, 18×18×18 k-mesh for the density of states): 20 to 25 s each on 16 vCPUs (Intel Xeon).", "Of these, the runs added for the analysis of the shells (methods run: r²SCAN) used 5.3 vCPU-minutes.", "Of these, the runs added for the analysis of the Fermi level (methods run: r²SCAN) used 6.7 vCPU-minutes.", "A calculation may also rest on runs that weren't added for it."]}}